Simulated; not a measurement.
{"formula": "FeSn2O2Cl2", "space_group": "C2/m", "property": "magnetic ground state among collinear orders", "method": {"name": "r²SCAN+U+rVV10 (U = 2.5 eV on Fe)", "program": "dft", "known_error": "On oxides and halides with a U in our tests, it told rightly whether a magnet has a net moment or is an antiferromagnet in 158 of 184, missed measured ordered moments by 0.3 μB on average, and gave an order to 10 of 11 that really have none. Its competing phases and elements may have used any of our builds. Put on one zero, their energies agreed within 0.13 meV per atom in nine of ten, but about one magnetic run in fifty ended in another state."}, "notes": ["The moments are spins alone, and a site's is that within a sphere whose radius is about 0.4 of its atom's shortest bond.", "The values with spin–orbit coupling rest on a further run, with no atom moved and the spins started along c. All the others leave it out.", "In our tests on oxides, the gap in r²SCAN with a U missed measured ones by 0.5 eV on average, and was about as often too wide as too narrow."], "caution": "Some of these results are doubtful; see the notes after them.", "structure": {"cell": {"a": 11.759, "b": 3.591, "c": 7.802, "beta": 124.32}, "sites": [["Fe", "2a", 0, 0, 0], ["Sn", "4i", 0.1844, 0, 0.7697], ["O", "4i", 0.1902, 0, 0.057], ["Cl", "4i", 0.4229, 0, 0.7256]], "relaxed_in": "r²SCAN+U+rVV10 (U = 2.5 eV on Fe)", "starting_structure": "a calculated one from the Alexandria database"}, "values": {"magnetic_order": "antiferromagnetic", "kind_of_order_is_decided_in_this_method": true, "net_moment_μB_per_formula_unit": 0.0, "site_moments_μB": {"Fe": [3.37, -3.37], "O": [0.04, -0.04], "Cl": [0.05, -0.05]}, "with_spin_orbit": {"sizes_of_spin_moments_μB": {"Fe": 3.37}}, "without_it_on_the_same_k_points": {"sizes_of_spin_moments_μB": {"Fe": 3.37}}, "list_of_orders": [{"order": "the ground state's order (spins opposed in none of the Fe–Fe pairs at 3.59 Å, all at 6.15 Å and all at 6.85 Å)", "energy_meV_per_magnetic_atom": -1.6}, {"order": "spins opposed in none of the Fe–Fe pairs at 3.59 Å, none at 6.15 Å and all at 6.85 Å", "energy_meV_per_magnetic_atom": -1.0}, {"order": "spins opposed in none of the Fe–Fe pairs at 3.59 Å, all at 6.15 Å and none at 6.85 Å", "energy_meV_per_magnetic_atom": -1.0}, {"order": "spins opposed in half of the Fe–Fe pairs at 3.59 Å, 1/4 at 6.15 Å and 1/4 at 6.85 Å", "energy_meV_per_magnetic_atom": -0.6}, {"order": "parallel spins", "energy_meV_per_magnetic_atom": 0}, {"order": "spins opposed in all of the Fe–Fe pairs at 3.59 Å, half at 6.15 Å and half at 6.85 Å", "energy_meV_per_magnetic_atom": 0.7}]}, "ground_state": {"method": "r²SCAN+U+rVV10", "program": "dft", "energy_above_hull_meV_per_atom": 0}, "notes_on_the_results": {"notes": ["By their coarse meshes of k-points, the list's energies can be several meV off.", "Spins are parallel out to 3.59 Å, and opposed in all of the Fe–Fe pairs at 6.15 Å and in all at 6.85 Å. The spins form alternating (100) layers, 4.9 Å apart.", "This is the lowest state found from eight collinear starts. The list's distances and energies, per Fe, are from rougher runs with fewer k-points, on the structure relaxed from parallel spins. With the full k-points, and relaxed only where that promised a gain, this state lies 1.6 meV per Fe below parallel spins. Relaxing this order promised next to no gain, so its structure is the one to which the parallel start relaxed. The list leaves out further states, from −0.5 up.", "The electrons with a U may settle in several states, and this is the lowest that a search found in this cell."]}}